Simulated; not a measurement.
{"material": "amorphous SiO₂/largely crystalline HfO₂ with an oxide layer of Ca, at 3.6×10¹⁴ cations/cm²", "family": "thinner and thicker dipole layers between amorphous silica and largely crystalline hafnia", "design": {"dopant": "Ca", "codopant": null, "share": 50, "cations": 4}, "added_cations_1e14_per_cm2": {"Ca": 3.63}, "method": "Learned potentials made this structure. NEP89 quenched the two films, and PET-MAD relaxed them, and then, with every mass set to 25 u, melted the middle of the stack at 5000 K, held it at 3200 K for 4.5 ps, cooled it to 1400 K in 9 ps and then to 100 K, and relaxed it. r²SCAN at 500 eV (PAW, Γ point, dipole correction) then relaxed it for up to 12 steps, towards 0.12 eV/Å. Atoms tagged 0 stayed where the potentials put them, and those tagged 2 moved as one body. The undoped stacks' and crystalline oxides' values were calculated beforehand in the DFT code, with the same PAW files. A threshold shift is the vacuum step of a blank, which is the same stack with a layer of HfO₂, less this stack's. The blank's layer has as many cations as this one. What HSE06 adds to the blank is taken from a blank with eight. No cell was tested for whether bonds still join the silica to the hafnia.", "check_against_measurements": "At this dose the method failed its check. With La, Al and Y, mean shifts from the blank were 0.165 V off, where predicting no shift gives 0.166, though the three came out in the measured order. From the stack with no layer, which wasn't the check's zero, they were 0.05 V off. The measured values were interpolated or scaled from other doses, and the other elements and quantities are unchecked at this one. No measured shift was compared for Ca.", "limits": "There is no silicon channel, gate metal or fixed charge, and the layer was put at the interface by hand. The potentials have no explicit long-range electrostatics. PET-MAD's energies favour large dipoles more than r²SCAN's do, so it probably exaggerates differences between layers. The slab's free faces can set its gap. The melt's height is fixed by an assumed volume for each oxide, which the added thickness mostly repeats.", "note": "This is one small glass. Its step scatters from glass to glass by 0.6 to 1.2 V, depending on the layer, so only the mean of many is a prediction. A state's shares are as the DFT code divides it among the atoms, and another division would give other shares.", "zero_of_the_shifts": "The blank only adds HfO₂ to HfO₂, which should shift nothing, yet its vacuum step lies 0.21 ± 0.05 V from that of the stack with no layer, for an unknown cause. So the zero of these shifts is unsure by about that much, and those from the blank were mostly more negative than the measured ones.", "threshold_shift_of_all_cells_V": {"mean": -0.455, "standard_error": 0.08, "cells": 128, "mean_from_the_stack_with_no_layer": -0.241}, "r2SCAN": {"vacuum_step_hafnia_less_silica_eV": -1.571, "slab_gap_eV": 4.171, "highest_filled_state_shares": {"O": 0.94, "Si": 0.04, "Hf": 0.0, "Ca": 0.01}, "lowest_empty_state_shares": {"O": 0.4, "Si": 0.0, "Hf": 0.59, "Ca": 0.0}, "threshold_shift_V": 0.108, "largest_force_left_eV_per_angstrom": 0.112, "dopants": {"Ca": {"effective_coordination_number": 4.76, "oxygen_bond_angstrom": 2.337, "share_of_its_oxygens_on_Si": 0.86, "share_of_its_oxygens_on_Hf": 0.43}}, "Si_O_Si_bridges": 41, "oxygens_on_one_Si": 14, "O_O_bonds": 0}, "structure_from_the_learned_potentials": {"cell_angstrom": [10.5, 10.5, 27.0], "elements": "O Si O Si O O Si Si O Si O Si O O O O Si O O O O Si Si O O O Si O O O O O Si O O O O Si O O O O Si O O Si Si Si O O O Si O O Si O O O O O O Si Si O O O O O Si Si Si Si O O O O O Hf O Hf O Hf O O O O Hf O O O Hf O O O Hf Hf O O O O O Hf O O O Hf O O O O O Hf Hf Hf Hf Hf Hf O O Hf O O O O Hf Hf O Hf O O Hf O Hf O O O O Hf Hf Hf O O O O O O Ca Ca Ca O O Ca", "tags": "11000111100000111010100001100110101010001001010000001100100111111111110012121112111122121221121111122122122212211212212221221212222211112212121111111111", "positions_angstrom": [[2.012, 7.815, 14.311], [7.776, 3.055, 10.969], [5.775, 4.204, 5.351], [0.482, 7.724, 5.995], [7.397, 4.171, 7.361], [2.913, 3.383, 9.673], [5.577, 0.022, 10.52], [2.622, 6.327, 14.4], [9.087, 6.6, 11.868], [7.151, 4.893, 5.914], [1.87, 5.605, 8.23], [2.647, 4.184, 8.24], [4.549, 8.046, 6.252], [10.038, 4.964, 7.226], [7.125, 2.768, 9.488], [7.406, 5.443, 9.974], [6.315, 6.64, 9.703], [0.224, 9.252, 5.45], [7.579, 7.787, 9.638], [6.677, 8.81, 7.365], [8.212, 1.629, 11.583], [1.114, 0.074, 5.903], [10.056, 5.0, 5.595], [2.691, 8.866, 8.156], [0.391, 0.531, 7.271], [5.884, 3.697, 14.587], [1.632, 1.34, 13.03], [0.072, 7.45, 7.57], [1.223, 1.496, 5.122], [10.133, 6.051, 9.696], [0.252, 1.207, 12.176], [8.544, 4.627, 5.09], [2.85, 9.62, 9.574], [0.797, 4.043, 5.114], [2.733, 1.828, 11.904], [3.434, 2.932, 5.406], [6.83, 10.338, 9.479], [5.918, 7.465, 6.884], [4.088, 4.281, 7.505], [10.306, 6.548, 5.112], [2.012, 10.467, 13.817], [8.363, 1.619, 7.456], [0.286, 5.98, 8.251], [9.157, 3.962, 10.893], [2.669, 10.062, 5.956], [5.441, 6.74, 14.442], [9.507, 0.617, 8.078], [7.537, 9.067, 8.711], [5.611, 6.534, 8.176], [2.092, 7.518, 5.943], [8.942, 9.605, 8.183], [4.738, 3.371, 6.308], [1.529, 2.507, 14.162], [9.878, 1.018, 9.625], [7.131, 2.637, 7.846], [1.788, 3.089, 7.368], [5.882, 9.925, 11.965], [5.706, 2.26, 7.079], [6.842, 6.506, 5.946], [6.712, 6.031, 13.708], [4.426, 9.484, 9.943], [9.529, 0.746, 11.224], [7.052, 4.378, 13.689], [5.361, 6.947, 10.904], [6.934, 3.798, 12.173], [2.052, 8.823, 10.713], [4.844, 1.501, 10.41], [2.522, 0.72, 9.495], [3.246, 1.911, 10.369], [8.874, 5.54, 10.677], [1.808, 2.898, 5.73], [3.081, 8.616, 6.59], [9.156, 8.324, 14.499], [1.948, 8.895, 21.906], [8.972, 10.449, 18.25], [5.448, 8.893, 21.901], [8.537, 4.27, 14.401], [0.17, 6.544, 17.761], [9.112, 5.145, 18.238], [3.699, 2.495, 21.468], [3.373, 3.059, 16.557], [3.798, 1.29, 17.609], [8.667, 2.283, 17.269], [7.21, 4.78, 16.689], [3.701, 3.965, 20.077], [7.2, 3.964, 20.086], [5.27, 4.061, 16.424], [1.957, 6.452, 21.85], [0.607, 8.162, 16.683], [0.198, 3.968, 20.089], [7.198, 2.491, 21.472], [5.463, 7.788, 18.092], [5.372, 10.47, 18.2], [8.948, 6.451, 21.857], [3.758, 6.595, 17.698], [0.068, 1.186, 17.665], [3.81, 0.098, 16.052], [7.178, 10.346, 16.21], [1.978, 5.693, 18.287], [1.952, 3.643, 21.897], [7.202, 1.238, 19.886], [5.434, 9.067, 16.464], [3.706, 6.493, 19.891], [0.19, 1.242, 19.891], [0.072, 5.361, 16.045], [5.451, 5.082, 20.374], [0.196, 9.213, 20.092], [7.201, 6.491, 19.895], [5.438, 8.359, 14.395], [3.697, 9.213, 20.085], [8.946, 3.642, 21.905], [9.042, 4.054, 16.457], [1.724, 3.866, 15.528], [3.7, 7.744, 21.478], [1.958, 9.439, 15.58], [0.198, 7.746, 21.485], [8.948, 5.083, 20.381], [1.959, 0.478, 18.116], [5.449, 1.199, 21.838], [7.198, 7.743, 21.482], [3.697, 1.238, 19.886], [8.916, 7.628, 17.88], [7.2, 9.21, 20.087], [5.45, 6.449, 21.851], [9.01, 8.989, 16.301], [0.197, 2.495, 21.476], [5.686, 2.396, 17.461], [5.449, 10.327, 20.368], [0.2, 6.494, 19.9], [8.946, 8.894, 21.91], [1.947, 10.33, 20.374], [5.446, 3.641, 21.898], [7.108, 6.572, 17.728], [3.41, 8.263, 16.652], [0.126, 0.032, 16.063], [0.491, 2.973, 16.834], [1.946, 1.203, 21.842], [8.946, 10.33, 20.375], [7.19, 1.056, 17.762], [1.951, 5.084, 20.375], [2.906, 5.617, 15.882], [8.944, 1.2, 21.849], [9.181, 9.702, 11.484], [5.232, 5.183, 18.238], [7.172, 7.902, 16.247], [4.064, 6.345, 13.613], [7.613, 8.639, 12.764], [9.976, 6.294, 13.948], [10.438, 8.229, 10.572], [1.58, 5.236, 13.843], [5.257, 6.203, 15.972], [4.085, 8.361, 12.077]]}, "structure_after_r2SCAN": {"cell_angstrom": [10.5, 10.5, 27.0], "elements": "O Si O Si O O Si Si O Si O Si O O O O Si O O O O Si Si O O O Si O O O O O Si O O O O Si O O O O Si O O Si Si Si O O O Si O O Si O O O O O O Si Si O O O O O Si Si Si Si O O O O O Hf O Hf O Hf O O O O Hf O O O Hf O O O Hf Hf O O O O O Hf O O O Hf O O O O O Hf Hf Hf Hf Hf Hf O O Hf O O O O Hf Hf O Hf O O Hf O Hf O O O O Hf Hf Hf O O O O O O Ca Ca Ca O O Ca", "tags": "11000111100000111010100001100110101010001001010000001100100111111111110012121112111122121221121111122122122212211212212221221212222211112212121111111111", "positions_angstrom": [[1.602, 7.492, 14.017], [7.698, 2.957, 10.919], [5.775, 4.204, 5.351], [0.482, 7.724, 5.995], [7.397, 4.171, 7.361], [2.895, 3.41, 9.684], [5.528, 0.041, 10.497], [2.288, 6.03, 14.061], [8.935, 6.528, 11.768], [7.151, 4.893, 5.914], [1.87, 5.605, 8.23], [2.647, 4.184, 8.24], [4.549, 8.046, 6.252], [10.038, 4.964, 7.226], [7.073, 2.708, 9.453], [7.331, 5.401, 9.887], [6.299, 6.65, 9.686], [0.224, 9.252, 5.45], [7.579, 7.766, 9.611], [6.677, 8.81, 7.365], [8.135, 1.555, 11.565], [1.114, 0.074, 5.903], [10.056, 5.0, 5.595], [2.691, 8.866, 8.156], [0.391, 0.531, 7.271], [5.516, 3.48, 14.284], [1.556, 1.111, 12.876], [0.072, 7.45, 7.57], [1.223, 1.496, 5.122], [10.102, 5.986, 9.683], [0.156, 1.068, 12.085], [8.544, 4.627, 5.09], [2.806, 9.676, 9.527], [0.797, 4.043, 5.114], [2.671, 1.706, 11.83], [3.434, 2.932, 5.406], [6.794, 10.314, 9.48], [5.918, 7.465, 6.884], [4.088, 4.281, 7.505], [10.306, 6.548, 5.112], [1.89, 10.154, 13.519], [8.363, 1.619, 7.456], [0.286, 5.98, 8.251], [9.052, 3.901, 10.884], [2.669, 10.062, 5.956], [5.093, 6.506, 14.136], [9.507, 0.617, 8.078], [7.537, 9.067, 8.711], [5.611, 6.534, 8.176], [2.092, 7.518, 5.943], [8.942, 9.605, 8.183], [4.738, 3.371, 6.308], [1.418, 2.175, 14.087], [9.833, 1.046, 9.607], [7.131, 2.637, 7.846], [1.788, 3.089, 7.368], [5.78, 9.959, 11.952], [5.706, 2.26, 7.079], [6.842, 6.506, 5.946], [6.403, 5.828, 13.466], [4.37, 9.52, 9.918], [9.422, 0.654, 11.152], [6.723, 4.193, 13.472], [5.425, 7.057, 10.928], [6.675, 3.657, 11.954], [1.989, 8.899, 10.663], [4.814, 1.525, 10.36], [2.503, 0.768, 9.383], [3.216, 1.915, 10.316], [8.791, 5.464, 10.581], [1.808, 2.898, 5.73], [3.081, 8.616, 6.59], [8.841, 8.121, 14.214], [1.562, 8.621, 21.558], [8.603, 10.171, 17.9], [5.062, 8.619, 21.554], [8.205, 4.046, 14.157], [-0.212, 6.288, 17.447], [8.733, 4.879, 17.918], [3.313, 2.222, 21.12], [2.999, 2.838, 16.38], [3.43, 1.021, 17.295], [8.298, 1.966, 16.852], [6.832, 4.487, 16.407], [3.315, 3.691, 19.729], [6.814, 3.69, 19.738], [4.888, 3.797, 16.116], [1.571, 6.178, 21.502], [0.239, 7.906, 16.392], [-0.188, 3.694, 19.741], [6.812, 2.217, 21.124], [5.089, 7.533, 17.759], [5.01, 10.202, 17.87], [8.562, 6.177, 21.509], [3.382, 6.345, 17.378], [-0.297, 0.904, 17.317], [3.459, -0.154, 15.744], [6.807, 10.085, 15.872], [1.597, 5.41, 17.936], [1.566, 3.37, 21.55], [6.816, 0.965, 19.538], [5.076, 8.818, 16.142], [3.321, 6.219, 19.544], [-0.195, 0.968, 19.543], [-0.275, 5.091, 15.768], [5.065, 4.808, 20.026], [-0.19, 8.94, 19.744], [6.815, 6.218, 19.547], [5.044, 8.127, 14.102], [3.311, 8.939, 19.737], [8.56, 3.369, 21.558], [8.679, 3.781, 16.171], [1.391, 3.633, 15.333], [3.314, 7.47, 21.131], [1.608, 9.154, 15.288], [-0.188, 7.473, 21.138], [8.562, 4.81, 20.034], [1.587, 0.171, 17.775], [5.064, 0.926, 21.49], [6.813, 7.47, 21.134], [3.311, 0.964, 19.538], [8.531, 7.355, 17.548], [6.815, 8.937, 19.74], [5.064, 6.175, 21.504], [8.626, 8.748, 16.006], [-0.189, 2.222, 21.128], [5.328, 2.11, 17.089], [5.063, 10.053, 20.021], [-0.186, 6.22, 19.552], [8.56, 8.621, 21.562], [1.561, 10.057, 20.027], [5.06, 3.367, 21.551], [6.721, 6.306, 17.382], [3.034, 8.003, 16.327], [-0.208, -0.224, 15.711], [0.115, 2.721, 16.581], [1.561, 0.93, 21.495], [8.561, 10.057, 20.028], [6.818, 0.789, 17.418], [1.566, 4.81, 20.028], [2.6, 5.358, 15.56], [8.559, 0.926, 21.501], [9.041, 9.611, 11.322], [4.843, 4.925, 17.904], [6.806, 7.643, 15.912], [3.73, 6.104, 13.288], [7.386, 8.412, 12.424], [9.722, 6.11, 13.786], [10.441, 8.133, 10.689], [1.252, 4.915, 13.551], [4.916, 5.966, 15.664], [3.932, 8.44, 12.012]]}, "run_times": ["melt and quench of 2 cells with the learned potential PET-MAD, 64 runs (152 atoms): 1,801 to 5,402 s each on 4 vCPUs (AMD EPYC, Intel Xeon).", "r²SCAN relaxation, 128 runs (152 atoms): 85 to 883 s each on 16 vCPUs (AMD EPYC, Intel Xeon).", "HSE06 single point, 4 runs (152 atoms): 352 to 643 s each on 16 vCPUs (AMD EPYC, Intel Xeon)."]}